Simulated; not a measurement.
{"formula": "Bi2Te2S", "space_group": "R-3m", "property": "Seebeck coefficient against doping and temperature", "of": {"carriers": "electrons"}, "method": {"name": "Boltzmann equation at a constant relaxation time, on r²SCAN's bands with spin–orbit coupling and without rVV10", "program": "The DFT code and BoltzTraP2 26.3.1", "known_error": "In our tests on 18 doped crystals with gaps under 1 eV in r²SCAN, it missed 76 measured coefficients by 24 μV/K in the median, and nine in ten by under 100. Our checks add no k-points between the lines that a note describes, so a value can occasionally be off by several times what they show, above all where many bands cross near an edge, as in a supercell."}, "notes": ["The undoped values hang on the gap, and the coefficient above all on the assumption that electrons and holes have the same relaxation time.", "Each mass is that of one parabolic band with as many electrons and the same conductivity or Seebeck coefficient. Those are of the electrons alone, and count the undoped crystal's own among them.", "While one sign of carrier conducts, the coefficient depends on how the relaxation time changes with energy, and not on its length. The second set of values has scattering in proportion to the density of states, which in doped crystals missed measurements by more, nearly always falling short, and sometimes had the wrong sign.", "Doping only moves the Fermi level in the static crystal's bands, which is crude at 10²¹ per cm³. Phonon drag and polarons are left out, and whether the crystal can be so doped or so heated isn't calculated.", "The remaining notes are on the crystal's structure and ground state.", "The ground state's two gaps alone don't show whether spin–orbit coupling has inverted the bands.", "Without spin–orbit coupling, the gap in r²SCAN+rVV10 of a compound of Pb, Bi or Po can be far wider than the real one, as it is in PbTe and Bi₂Te₃.", "With spin–orbit coupling a gap in r²SCAN+rVV10 is usually too narrow, unless the bands are inverted, so it needn't be nearer the real one than the gap without."], "caution": "Some of these results are doubtful; see the notes after them.", "values": {"net_doping_per_cm3": [1e+18, 1e+19, 1e+20, 1e+21], "seebeck_coefficient_microvolt_per_K": {"300 K": [-269, -120, -46, null], "600 K": [-87, -175, -85, null], "900 K": [-38, -91, -121, null]}, "seebeck_coefficient_with_scattering_by_density_of_states_microvolt_per_K": {"300 K": [-215, -60, -13, null], "600 K": [-173, -118, -26, null], "900 K": [-128, -117, -45, null]}, "seebeck_coefficient_by_axis_microvolt_per_K": {"a": {"300 K": [-271, -121, -47, null], "600 K": [-110, -180, -85, null], "900 K": [-64, -110, -119, null]}, "c": {"300 K": [-240, -112, -11, null], "600 K": [190, -65, -93, null], "900 K": [234, 158, -178, null]}}, "conductivity_over_relaxation_time_1e18_per_ohm_m_s": {"300 K": [0.21, 1.8, 11, null], "600 K": [0.84, 1.7, 10, null], "900 K": [2.6, 2.9, 9.4, null]}, "conductivity_over_relaxation_time_by_axis_1e18_per_ohm_m_s": {"a": {"300 K": [0.3, 2.5, 16, null], "600 K": [1.2, 2.4, 15, null], "900 K": [3.6, 4.1, 14, null]}, "c": {"300 K": [0.03, 0.24, 0.76, null], "600 K": [0.19, 0.23, 0.85, null], "900 K": [0.66, 0.59, 1.1, null]}}, "undoped_seebeck_coefficient_microvolt_per_K": {"300 K": -142, "600 K": -56, "900 K": -31}, "undoped_seebeck_coefficient_with_scattering_by_density_of_states_microvolt_per_K": {"300 K": -325, "600 K": -177, "900 K": -128}, "undoped_seebeck_coefficient_by_axis_microvolt_per_K": {"a": {"300 K": -169, "600 K": -81, "900 K": -57}, "c": {"300 K": 171, "600 K": 228, "900 K": 241}}, "undoped_conductivity_over_relaxation_time_1e18_per_ohm_m_s": {"300 K": 0.05, "600 K": 0.8, "900 K": 2.6}, "undoped_conductivity_over_relaxation_time_by_axis_1e18_per_ohm_m_s": {"a": {"300 K": 0.069, "600 K": 1.1, "900 K": 3.5}, "c": {"300 K": 0.012, "600 K": 0.2, "900 K": 0.67}}, "undoped_carriers_of_each_sign_per_cm3": {"300 K": 1.8e+17, "600 K": 3.6e+18, "900 K": 1.5e+19}, "fermi_level_above_the_conduction_band_bottom_eV": {"300 K": [-0.01, 0.07, 0.25, null], "600 K": [-0.02, 0.04, 0.24, null], "900 K": [0.0, 0.03, 0.21, null]}, "conductivity_mass_in_electron_masses": {"300 K": [0.14, 0.16, 0.26, null], "600 K": [0.18, 0.19, 0.28, null], "900 K": [0.23, 0.24, 0.3, null]}, "seebeck_mass_in_electron_masses": {"300 K": [0.19, 0.21, 0.33, null], "600 K": [0.24, 0.25, 0.32, null], "900 K": [0.29, 0.29, 0.35, null]}, "highest_power_factor_over_relaxation_time_1e10_W_per_m_K2_s": {"300 K": 2.6, "600 K": 8.4, "900 K": 21}, "doping_at_that_power_factor_per_cm3": {"300 K": 1e+19, "600 K": 4e+20, "900 K": 5e+20}, "seebeck_coefficient_at_that_power_factor_microvolt_per_K": {"300 K": -116, "600 K": -54, "900 K": -83}, "with_a_coefficient_of_at_least_100_microvolt_per_K": {"highest_power_factor_over_relaxation_time_1e10_W_per_m_K2_s": {"600 K": 7.9, "900 K": 14}, "doping_at_that_power_factor_per_cm3": {"600 K": 5e+19, "900 K": 2e+20}, "seebeck_coefficient_at_that_power_factor_microvolt_per_K": {"600 K": -114, "900 K": -101}}, "gap_of_these_bands_eV": 0.18}, "structure": {"cell": {"a": 4.256, "c": 30.54}, "sites": [["Bi", "6c", 0, 0, 0.3901], ["Te", "6c", 0, 0, 0.2185], ["S", "3a", 0, 0, 0]], "relaxed_in": "r²SCAN+rVV10", "starting_structure": "a measured one from the Crystallography Open Database"}, "ground_state": {"method": "r²SCAN+rVV10", "program": "dft", "energy_above_hull_meV_per_atom": 0, "magnetic_order": "none"}, "notes_on_the_results": {"notes": ["The undoped crystal's own electrons and holes change the coefficient by 10 μV/K or more up to 10¹⁸ per cm³ at 300 K, up to 10¹⁹ at 600 K and up to 10¹⁹ at 900 K, and the second set's often at heavier doping and lower temperature too. Those values hang on the gap, and on giving electrons and holes the same relaxation time. r²SCAN usually makes a gap too narrow. HSE06 gives these bands a gap of 0.18 eV.", "The bands have a gap of 0.18 eV, against a gap of 0.63 eV without spin–orbit coupling.", "Within 0.3 eV of their bottom, the conduction bands have minima at Γ (one valley).", "The sums count the calculated bands' states within 1.2 eV of the band edges, with BoltzTraP2's limit on the Fermi function's argument (fd._FD_XMAX) set to 60. For the second set, our script finds the mean squared velocity at each energy in bins of 0.005 meV, on up to eight randomly shifted k-meshes.", "BoltzTraP2 interpolated the bands from 1,246 k-points that symmetry leaves distinct, and misses further points near the edges by about 1 meV. The crystal's lattice planes lie up to 10.2 Å apart, so each k-point near a band edge was put on a line of 16 across the zone, at right angles to those planes. As a check, the sums were repeated with lines of half as many, and with a Fourier series that is smoother from one line to the next, and on a coarser mesh of the interpolated bands, each time with other random shifts. That changes the given tables of Seebeck coefficients and conductivities by 1% or less, with a coefficient's size taken as at least 86 μV/K and at most 500.", "A null Seebeck coefficient at one doping is where the Fermi level would lie over 0.5 eV beyond the gap, which wasn't calculated.", "The values without an axis are for grains of all orientations side by side. It can conduct under 5% as well along c as it does at best, so the coefficient there is of little use, and a few carriers of the other sign can set it.", "The highest power factor is sought among the dopings of 10¹⁷ to 10²¹ per cm³ that give the coefficient the carriers' own sign, and leave the Fermi level within 0.5 eV of the gap. At 600 and 900 K it is still rising at one of those limits. At 600 and 900 K its coefficient is under 100 μV/K in size, so the carriers' own conduction of heat would leave a poor thermoelectric.", "The remaining notes are on the crystal's structure and ground state.", "Learned potentials relaxed some other structures of this formula and put them higher, and DFT didn't calculate them, so one may still be lower."]}, "run_times": {"this_property": ["r²SCAN single point, 2 runs (5 atoms): 4 s (64 k-points) and 6 s (338 k-points) on 4 vCPUs (Intel Xeon).", "r²SCAN single point with band energies, 2 runs (5 atoms, 169 k-points): 5 s (bands at 3 k-points) and 15 s (bands at 88 k-points) on 4 vCPUs (Intel Xeon).", "r²SCAN+SOC single point with band energies, 3 runs (5 atoms, 121 k-points): from 20 s (bands at 42 k-points) to 35 s (bands at 66 k-points) on 16 vCPUs, summing to 85 s.", "r²SCAN+SOC single point with band energies, 6 runs (5 atoms, 121 k-points): from 1.8 min (bands at 26 k-points) to 8.2 min (bands at 203 k-points) on 4 vCPUs (Intel Xeon), summing to 28 min.", "BoltzTraP2, band interpolation and Boltzmann transport, 4 runs (5 atoms, 6 bands): from 35 s to 78 s (both of those: 1,246 irreducible k-points) on 4 vCPUs (AMD EPYC), summing to 3.8 min.", "BoltzTraP2, band interpolation and search for valleys (5 atoms, 6 bands, 240 irreducible k-points): 13 s on 4 vCPUs (AMD EPYC).", "Together these used 2.6 vCPU-hours."]}}